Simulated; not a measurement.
{"formula": "Na3NiSiO4(CO3)", "space_group": "P2_1/m", "property": "relaxed structure and formation energy", "method": {"name": "r²SCAN+U (U = 2.4 eV on Ni)", "program": "dft", "known_error": "On oxides and halides with a U in our tests, it missed measured formation enthalpies by 0.03 eV per atom and volumes by 1% on average. Its competing phases and elements may have used any of our builds. Put on one zero, their energies agreed within 0.13 meV per atom in nine of ten, but about one magnetic run in fifty ended in another state."}, "notes": ["The hull is built from a list of measured and predicted phases of these elements, in the same method. Most of those were relaxed by a learned potential and then loosely by DFT, which in a few left the potential's cell as it was.", "The energies of the metals with a U, and of O₂, F₂ and Cl₂, each have a shift that is fitted to measured formation enthalpies.", "A label such as Na1 counts that element's sites, in the structure's order.", "In our tests on oxides, the gap in r²SCAN with a U missed measured ones by 0.5 eV on average, and was about as often too wide as too narrow.", "r²SCAN+U can choose the wrong magnetic order, or give one to a crystal that really has none."], "caution": "Some of these results are doubtful; see the notes after them.", "structure": {"cell": {"a": 5.106, "b": 6.315, "c": 9.022, "beta": 90.93}, "sites": [["Na", "2e", 0.2252, 0.25, 0.0936], ["Na", "4f", 0.2511, 0.5078, 0.7331], ["Ni", "2e", 0.7799, 0.25, 0.6526], ["Si", "2e", 0.3052, 0.25, 0.4308], ["C", "2e", 0.7145, 0.25, 0.9409], ["O", "2e", 0.1472, 0.25, 0.5815], ["O", "2e", 0.4856, 0.25, 0.8839], ["O", "2e", 0.6243, 0.25, 0.4646], ["O", "2e", 0.7573, 0.25, 0.0809], ["O", "2e", 0.9173, 0.25, 0.8545], ["O", "4f", 0.2454, 0.0496, 0.3184]], "relaxed_in": "r²SCAN+U (U = 2.4 eV on Ni)", "before_relaxation": {"source": "a calculated one from the Materials Project", "space_group": "P2_1/m", "cell": {"a": 5.223, "b": 6.461, "c": 9.077, "beta": 92.13}, "sites": [["Na", "2e", 0.2315, 0.25, 0.0873], ["Na", "4f", 0.2525, 0.5119, 0.7281], ["Ni", "2e", 0.7837, 0.25, 0.6553], ["Si", "2e", 0.2944, 0.25, 0.4303], ["C", "2e", 0.7174, 0.25, 0.9383], ["O", "2e", 0.1402, 0.25, 0.58], ["O", "2e", 0.5015, 0.25, 0.8657], ["O", "2e", 0.609, 0.25, 0.4661], ["O", "2e", 0.7339, 0.25, 0.0802], ["O", "2e", 0.9293, 0.25, 0.8653], ["O", "4f", 0.2311, 0.0542, 0.3164]]}}, "values": {"formation_energy_eV_per_atom": -2.024, "energy_above_hull_meV_per_atom": 40, "band_gap_eV": 0.5, "gap_is_direct": false, "least_direct_gap_eV": 0.56, "density_g_per_cm3": 3.19, "volume_Å3_per_atom": 11.19, "magnetic_order": "ferromagnetic", "kind_of_order_is_decided_in_this_method": false, "net_moment_μB_per_formula_unit": 1.0, "dimensions_of_bonding": 3, "is_polar": false, "nearest_neighbours_Å": {"C–O": 1.27, "Si–O": 1.59, "Ni–O": 1.86, "Na–O": 2.19}, "neighbours": {"Na1": "6 O at 2.33 to 2.72 Å, 4 C (1 at 2.87, 1 at 2.93 and 2 at 3.19 Å) and 1 Si at 3.06 Å [2 more O at 3.28 Å]", "Na2": "7 O at 2.19 to 2.63 Å [distorted NaO₇ pentagonal bipyramid]", "Ni": "6 O (5 at 1.86 to 1.99 and 1 at 2.59 Å)", "Si": "4 O (1 at 1.59 and 3 at 1.65 Å) [SiO₄ tetrahedron, angles 100 to 116°]", "C": "3 O (1 at 1.27, 1 at 1.28 and 1 at 1.31 Å) and 4 Na (1 at 2.87, 1 at 2.93 and 2 at 3.19 Å)", "O1 and O3": "1 Si at 1.59 to 1.65 Å, 1 Ni at 1.86 to 1.99 Å and 2 Na at 2.19 to 2.44 Å", "O2": "1 C at 1.27 Å, 3 Na (1 at 2.33 and 2 at 2.43 Å) and 1 Ni at 2.59 Å", "O4": "1 C at 1.28 Å and 4 Na (2 at 2.27, 1 at 2.39 and 1 at 2.72 Å)", "O5": "1 C at 1.31 Å, 1 Ni at 1.94 Å (C–O–Ni 106°) and 3 Na (2 at 2.61 and 1 at 2.65 Å)", "O6": "1 Si at 1.65 Å, 1 Ni at 1.91 Å (Si–O–Ni 133°) and 3 Na (1 at 2.39, 1 at 2.58 and 1 at 2.63 Å)"}, "shortest_distances_of_other_pairs_Å": {"Ni–C": 2.63, "Na–Ni": 2.99, "Na–Na": 3.06, "Ni–Si": 3.12, "Si–Si": 3.92}, "lowest_mixture_of_other_formulas": [{"formula": "Na2CO3", "space_group": "C2/m", "share_of_atoms": 0.462, "formation_energy_eV_per_atom": -1.949, "structure_is_from": "the Materials Project"}, {"formula": "Na2Si2O5", "space_group": "P2_1/c", "share_of_atoms": 0.346, "formation_energy_eV_per_atom": -2.81, "structure_is_from": "the Materials Project"}, {"formula": "Ni7O8", "space_group": "Fm-3m", "share_of_atoms": 0.165, "formation_energy_eV_per_atom": -1.166, "structure_is_from": "our own calculations"}, {"formula": "O2", "share_of_atoms": 0.028}], "energy_above_that_mixture_meV_per_atom": 40}, "notes_on_the_results": {"notes": ["DFT reaches this structure both by itself and after a learned potential has taken the relaxation's first steps. No distortion of lower symmetry was looked for, except any that an order of spins or orbitals brings, so the crystal may be unstable against one.", "Through its 6 O, Na1 shares edges with 6 Na, 1 Si and 2 C, and corners with 2 Na (Na–O–Na 175°) and 4 Ni. Through its 7 O, Na2 shares faces with 1 Na and 1 Ni, edges with 4 Na, 1 Ni and 1 Si, and corners with 2 Na, 1 Ni, 2 Si and 3 C. Through its 6 O, Ni shares faces with 2 Na, edges with 2 Na and 1 C, and corners with 6 Na and 4 Si. Through its 4 O, Si shares edges with 3 Na, and corners with 4 Na and 4 Ni. Through its 3 O, C shares edges with 2 Na and 1 Ni, and corners with 6 Na.", "The formation energy is relative to bcc Na, Ni's fitted energy, diamond Si, graphite and O₂'s fitted energy.", "No other structure of this formula was found to lie lower.", "The magnetic order is undecided, since the lowest states are too close to rank with confidence.", "Occupations of the d shells' natural orbitals, out of 1 for each spin, with U = 2.4 eV on Ni: Ni, majority 1.00 × 3, 0.99, 0.63 and minority 1.00 × 3, 0.32, 0.19.", "The electrons with a U may settle in several states, and this is the lowest that a search found in this cell.", "The band gap is indirect, from the zone-boundary point k = (0.5, 0, 0) to Γ. Both edges of the gap belong to the majority spin. The least direct gap within one spin lies at a point near k = (0.17, 0, 0). Here k is in the reciprocal axes of the conventional cell."]}, "run_times": {"relaxation_and_ground_state": ["The learned potential PET-OMat, first guess at the structure, which DFT may not use (26 atoms): 9 s on 4 vCPUs (Intel Xeon).", "r²SCAN+U single point, 32 runs (spin-polarised): from 8 s (26 atoms, 36 k-points) to 74 s (52 atoms, 60 k-points) on 16 vCPUs, summing to 14 min.", "r²SCAN+U single point, 3 runs (26 atoms, light settings): from 18 s (16 k-points, spin-polarised) to 23 s (72 k-points) on 4 vCPUs (Intel Xeon), summing to 62 s.", "r²SCAN+U search for the lowest filling of the orbitals, 4 runs (26 atoms, spin-polarised, light settings): from 54 s (12 k-points) to 2.6 min (8 k-points) on 4 vCPUs (Intel Xeon), summing to 8.4 min.", "r²SCAN+U relaxation, 2 runs (26 atoms, spin-polarised, 7 steps): 33 s (36 k-points) and 41 s (72 k-points) on 16 vCPUs (Intel Xeon).", "r²SCAN+U single point with band energies, 2 runs (26 atoms, 120 k-points, spin-polarised): 29 s (bands at 20 k-points) and 45 s (bands at 120 k-points) on 16 vCPUs (Intel Xeon).", "Together these used 5.0 vCPU-hours."]}}